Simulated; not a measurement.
{"fragment": "SiH4", "formula": "SiH4", "covered_by": "CO*, 6 in the cell, or 6.2 a nm²", "face": "CsCl-type RuSi(110)", "about": "Part of a network of reactions for the thermal atomic layer deposition of RuSi on itself. The slab was cut from the crystal at rev-vdW-DF2's lattice (a = 2.931 Å), and is 6.3 Å thick, with its lowest 50% of atoms held and Ru and Si outermost. In rev-vdW-DF2 it had the lowest surface energy of 8 endings of 5 low-index faces that aren't polar, each in its smallest cell, at chemical potentials midway between those of the film's equilibria with its two neighbouring solids. In rev-vdW-DF2's tests of this slab with Cl, CO and an adatom, a finer k-mesh than the energies' moved an energy of adsorption by up to 0.03 eV (1.5%), a wider cell (where the site was the same) by 0.02 eV (1.1%), and more held layers by 0.04 eV (2.2%), where the percentages are of those energies' mean size. The film is taken to be this form of the crystal, though it may grow in another, or be amorphous.", "method": "Plane-wave PAW DFT in our DFT code. rev-vdW-DF2 made the structures and vibrations, from starts that learned potentials proposed, and r²SCAN+rVV10, optB88-vdW and RPBE are single points on those structures. optB88-vdW is close kin to rev-vdW-DF2, so their agreement shows little. RPBE has no dispersion, so it binds large fragments too weakly, to the slab and to each other. A star marks what is adsorbed. Energies are electronic, with no zero-point energy unless they say so. PET-MAD ran with D3 dispersion. The slab is Ru32Si32, with its lowest 32 atoms held, in a cell of 0.97 nm² by 25 Å, with a dipole correction. Its k-mesh is 2×2 shifted for structures and 3×3 for energies, which are extrapolated from a Gaussian smearing of 0.2 eV. Each energy had a search for lower electronic states. rev-vdW-DF2's also tested for a magnet, and the other methods have spin only where it found one. In a bond or a structure the slab's atoms are marked (s) and the layer's (l), and z is from the slab's highest atom under the layer alone. Atoms count as bonded within 1.22 times the sum of their covalent radii plus 0.1 Å, and hollows of different stacking aren't told apart. Wavenumbers are with the slab held still, so by the reduced mass the stretch of a bond to one of its atoms is too low, by up to about half where that atom is much the lighter. The layer is held still too, so the stretch of a heavy atom's bond to one of its light atoms can be several times too low. The layer's copies are spectators, and whatever the equation names is added to them. Every structure has that same count, which stay whole on the slab but are arranged anew, and its energy is taken against the layer alone, as its own search arranged it, which needn't be the lowest way. What is added can squeeze the spectators into the rest of a small cell, which can cost more than on a wide face at this coverage. Only a metal atom that is added, bare or in a complex, may bond to spectators, and not if one of its ligands is their like. Any other bond to one counts as another species, and so as another step. Whether such a layer would form, or last at a process's temperature, isn't tested here.", "the_layer_alone_in_rev-vdW-DF2": {"copies_by_their_bonds": {"C to 1 Ru": 6}}, "known_errors": ["Against 9 binding energies of H, O and small molecules on Ru, Rh and Ir, derived from measurements, the mean absolute error was 0.33 eV (29% of the mean size) in rev-vdW-DF2, 0.49 (43%) in r²SCAN+rVV10, 0.33 (29%) in optB88-vdW and 0.29 (25%) in RPBE. In rev-vdW-DF2, all of them were too strong. RPBE's error is mostly that of NH₃ and two alkanes, which it binds too weakly or not at all. In rev-vdW-DF2, 7 differences between them of over 0.2 eV (0.61 on average) were 25% off, and 100% had the right sign. So rev-vdW-DF2 missed our pass mark (0.2 eV and 25%, with differences under 50% off and 85% right in sign). Trends between faces are barely tested. No measured case had a halogen, a precursor or a large ligand, or was on Mo or a compound.", "That check is of clean faces. Among spectators only two values were checked, water's binding among O on Ru and CO's barrier to burning among O on Rh (with 0.44 of a layer, against the measured 0.5), and the mean absolute error was 0.18 eV (20% of the mean size) in rev-vdW-DF2, 0.33 (37%) in r²SCAN+rVV10, 0.18 (21%) in optB88-vdW and 0.27 (30%) in RPBE. These are too few for a pass.", "A lower arrangement may exist. A fragment that is no step's reactant has seldom had such a start.", "Of 161 random states and tops on covered faces, a search twice as long from another seed found one lower by over 0.1 eV for 29 (18%), by 1.12 eV at most, and only a higher one for 25. It found one for 1 of the 2 that had none.", "In 14 random cases with no spin in the narrower cells, VASP's r²SCAN+rVV10 gave the saddles' heights over their two ends within 0.008 eV of this program's on average (1.0% of their mean size), and 0.04 eV at worst."], "search": "The learned potential PET-MAD relaxed 56 starts, and then 32 changes to the lowest. The starts brought the free molecule down onto the layer or into a hole in it, or took its poses from the clean face, so a lower form may lie behind a barrier. Some were set aside, as it broke up (12 starts). Another learned potential relaxed the lowest again. DFT relaxed 3 of the proposed structures.", "reaction": "SiH4(g) → SiH4*", "its_energy_eV": {"covered": {"rev-vdW-DF2": -0.95, "r²SCAN+rVV10": -1.19, "optB88-vdW": -0.77, "RPBE": 0.01, "range": "1.20 eV, 164% of their mean size (0.42 eV without RPBE)", "signs": "too near zero to tell"}, "clean": {"rev-vdW-DF2": -1.57, "r²SCAN+rVV10": -1.78, "optB88-vdW": -1.37, "RPBE": -0.94}}, "rise_from_the_clean_face_eV": {"rev-vdW-DF2": 0.61, "r²SCAN+rVV10": 0.59, "optB88-vdW": 0.6, "RPBE": 0.95, "range": "0.36 eV, 52% of their mean size (0.02 eV without RPBE)", "signs": "agree"}, "entrance": "PET-MAD pressed the molecule through the layer onto the slab and lifted it off in several ways, and DFT relaxed only the highest point of the lowest one or two, with the height of its centre held and springs that keep its bonds from stretching far, which can raise it. A point whose layer then moved by over 0.8 Å is passed over, so the easiest way in may be lower. It lay 4.5 Å from the slab, and at -0.13 eV against the free molecule in rev-vdW-DF2. So no clear barrier over the gas was seen, but the potential may hide one further in.", "in_rev-vdW-DF2": {"bonded": "Si to 2 Ru; H to 1 Ru (×2)", "bonded_on_the_clean_face": "Si to 2 Ru; H to 1 Ru (×2)", "bonds_to_the_slab_Å": {"Si1–Ru(s)": [2.5, 2.5], "H4–Ru(s)": [1.71], "H5–Ru(s)": [1.71]}, "own_bonds_Å": {"Si1–H2": 1.49, "Si1–H3": 1.49, "Si1–H4": 1.72, "Si1–H5": 1.72}, "bader_charge_e": 0.08, "bader_charges_e": {"Si1": 2.16, "H2": -0.63, "H3": -0.63, "H4": -0.41, "H5": -0.41}, "work_function_eV": {"the_layer_alone": 5.67, "with_it": 5.41}, "wavenumbers_cm-1": "108 184 271 314 374 529 667 680 942 1094 1153 1621 1651 2148 2150", "to_the_nearest_spectators_Å": ["H4–C(l) 2.69", "H5–C(l) 2.69", "H3–O(l) 2.96"], "structure_Å": "Si1 0.00 0.00 1.97; H2 -1.01 0.65 2.85; H3 1.01 -0.65 2.84; H4 -0.72 -1.51 1.57; H5 0.72 1.52 1.57; Ru(s) 0.93 1.10 -0.07; Ru(s) -0.93 -1.10 -0.07; C(l) -2.56 -3.46 1.87; C(l) 2.55 3.46 1.87; O(l) 3.95 -1.02 2.99"}, "doubts": ["Some of these results are doubtful; see the notes after them."], "notes_on_the_results": {"doubts": ["On PET-MAD 12 of 56 starts of SiH4* broke up, so it may split where it reaches the slab, as most of those starts put it in a ready hole in the layer. Its state is only the lowest that stayed whole.", "In rev-vdW-DF2 1 of 2 starts of SiH4* on the clean face didn't stay as they were. The lowest of those became SiH3* + H*, 0.78 eV above the given state, which may be short-lived.", "On PET-MAD 7 of 32 starts of SiH4* on the clean face broke up, so it may split as it lands. Its state is only the lowest that stayed whole."]}, "run_times": ["a search for a fragment's layers with the learned potential PET-MAD (92 atoms): 1,372 s on 16 vCPUs (AMD EPYC).", "anneals by molecular dynamics, and relaxations with a learned potential, and not DFT (76 atoms): 104 s on one shared H100.", "relaxations with a learned potential, and not DFT, 2 runs (76 to 81 atoms): 1 to 2 s each on one shared H100.", "rev-vdW-DF2 relaxation of a slab in our DFT code, 8 runs (76 to 81 atoms): 57 to 305 s each on 16 vCPUs (AMD EPYC, Intel Xeon).", "rev-vdW-DF2 single point on a slab in our DFT code, with a search for lower electronic states, 5 runs (76 to 81 atoms): 21 to 268 s each on 16 vCPUs (AMD EPYC, Intel Xeon).", "a search for a fragment's poses with the learned potential PET-MAD (69 atoms): 266 s on 16 vCPUs (AMD EPYC).", "a search for a fragment's poses among spectators with the learned potential PET-MAD (81 atoms): 566 s on 16 vCPUs (AMD EPYC).", "r²SCAN+rVV10 single point on a slab in our DFT code, with a search for lower electronic states, 3 runs (76 to 81 atoms): 108 to 297 s each on 16 vCPUs (AMD EPYC, Intel Xeon).", "optB88-vdW single point on a slab in our DFT code, with a search for lower electronic states, 3 runs (76 to 81 atoms): 30 to 54 s each on 16 vCPUs (AMD EPYC, Intel Xeon).", "RPBE single point on a slab in our DFT code, with a search for lower electronic states, 3 runs (76 to 81 atoms): 58 to 74 s each on 16 vCPUs (Intel Xeon).", "rev-vdW-DF2 force constants of an adsorbate by finite differences in our DFT code (81 atoms): 567 s on 16 vCPUs (Intel Xeon).", "rev-vdW-DF2 relaxation with a molecule's height held in our DFT code, with the learned potential PET-MAD choosing the steps, 2 runs (81 atoms): 63 to 75 s each on 16 vCPUs (AMD EPYC)."]}